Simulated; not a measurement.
{"formula": "Ba(IO3)2·H2O", "space_group": "C2/c", "property": "refractive index and optical absorption", "method": {"name": "r²SCAN by independent particles, moved to HSE06's gap, without excitons, local fields, phonons or spin–orbit coupling", "program": "dft", "known_error": "In our tests on 54 crystals with direct gaps over 1.2 eV, it missed the refractive index measured below the gap by 3% on average, while Abbe numbers were about a quarter too high, and absorption near the edge was often only half the measured."}, "notes": ["Local fields, which are strong in a molecule or a molecular ion, would lower the index most along its bonds, and can halve the birefringence. If p, d or f levels of I form a band edge, spin–orbit coupling mixes them, which can brighten a weak or forbidden transition, though not one that parity forbids, and can shrink the spread between polarisations.", "Coordinates of k are in the reciprocal axes of the conventional cell.", "The remaining notes are on the crystal's structure and ground state.", "The gap in r²SCAN is typically 20 to 30% too narrow, by our tests."], "structure": {"cell": {"a": 13.22, "b": 8.024, "c": 9.031, "beta": 131.3}, "sites": [["Ba", "4e", 0, 0.14, 0.25], ["H", "8f", 0.033, 0.2647, 0.8625], ["I", "8f", 0.1861, 0.4641, 0.6961], ["O", "4e", 0, 0.8045, 0.25], ["O", "8f", 0.0871, 0.3444, 0.0926], ["O", "8f", 0.1467, 0.0493, 0.6335], ["O", "8f", 0.1847, 0.4076, 0.5007]], "relaxed_in": "r²SCAN", "starting_structure": "a measured one from the Crystallography Open Database"}, "values": {"refractive_index_at_long_wavelengths": 1.84, "electronic_permittivity": 3.4, "refractive_index_at_589_nm": 1.88, "refractive_index_at_589_nm_by_polarisation": {"along b": 1.83, "at 24° from a": 1.86, "at 65° from c": 1.96}, "birefringence_at_long_wavelengths": 0.121, "birefringence_at_589_nm": 0.133, "abbe_number": 32, "onset_of_direct_absorption_at_1_per_μm_eV": 5.27, "onset_above_band_gap_eV": 0.05, "onset_of_direct_absorption_at_10_per_μm_eV": 5.35, "direct_absorption_at_589_nm_per_μm": 0, "efficiency_of_an_ideal_solar_cell_0.5_μm_thick_by_direct_absorption_percent": 0.0}, "ground_state": {"method": "r²SCAN", "program": "dft", "energy_above_hull_meV_per_atom": 0, "magnetic_order": "none"}, "notes_on_the_results": {"notes": ["Every transition is moved up by 0.97 eV, which makes the least direct gap 5.27 eV, as in HSE06. The band gap in HSE06 is 5.21 eV, and without phonons nothing is absorbed between the two.", "The transition across r²SCAN's least direct gap, at a point near k = (0.42, 0.46, 0), is weak: its Kane energy 2|p|²/m is 0.81 eV, as a mean over polarisations. The first transition at that point whose mean Kane energy is 1 eV or more lies 0.42 eV higher. But absorption is strong just above that gap, so the transition across the least direct gap doesn't describe the edge.", "Some polarisation reaches 1 per μm at 5.27 eV, and at 5.38 eV all of them do, a spread of 0.11 eV. The first polarisation lies at 27° from c and the last at 20° from a, 84° apart.", "Up to 12 eV, the mean ε₂, smoothed, has peaks of 4.3 at 6.6 eV, 4.1 at 8.2 eV and 3.7 at 11.0 eV.", "The onsets share the error of HSE06's gap. In our tests on crystals other than halides to which it gave 4 to 6 eV, HSE06 missed 14 measured band gaps by 0.4 eV on average, nearly always too narrow, and 28 edges of absorption by as much, either way."]}, "run_times": {"this_property": ["HSE06 single point with band energies (24 atoms, 16 k-points, bands at 5 k-points): 28 s on 16 vCPUs (AMD EPYC).", "r²SCAN single point with independent-particle optics, 2 runs (24 atoms, 45 k-points): 33 s (1 k-point for the optics, 53 empty bands) and 14 min (86 empty bands) on 4 vCPUs (AMD EPYC).", "Together these used 64 vCPU-minutes."]}}